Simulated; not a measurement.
{"material": "amorphous SiO₂/largely crystalline HfO₂ with an oxide layer of 75% Al and 25% Y", "family": "dipole layers between amorphous silica and largely crystalline hafnia", "design": {"dopant": "Al", "codopant": "Y", "share": 25}, "added_cations_1e14_per_cm2": {"Al": 5.44, "Y": 1.81}, "method": "Learned potentials made this structure. NEP89 quenched the two films, and PET-MAD relaxed them, and then, with every mass set to 25 u, melted the middle of the stack at 5000 K, held it at 3200 K for 4.5 ps, cooled it to 1400 K in 9 ps and then to 100 K, and relaxed it. r²SCAN at 500 eV (PAW, Γ point, dipole correction) then relaxed it for up to 12 steps, towards 0.12 eV/Å. Atoms tagged 0 stayed where the potentials put them, and those tagged 2 moved as one body. The undoped stacks' and crystalline oxides' values were calculated beforehand in the DFT code, with the same PAW files. A threshold shift is the vacuum step of a blank, which is the same stack with a layer of HfO₂, less this stack's.", "check_against_measurements": "This method missed its check: for six elements, differences between mean shifts were 0.32 V off, where 0.25 was allowed and predicting no change gives 0.44. That supports a large change's direction, and not its size. The other quantities are unchecked. Measured with Al alone, in other stacks: +40 mV for each 10¹⁴/cm² (Suarez-Segovia et al., IEEE Electron Device Letters), and +0.12 V for 0.56 nm of its oxide (Zheng et al., IEEE Transactions on Electron Devices, 2022). Measured with Y alone, in other stacks: −0.14 V for 0.1 nm of its oxide, and −0.22 V for 0.7 nm (Zheng et al., IEEE Transactions on Electron Devices, 2022).", "limits": "There is no silicon channel, gate metal or fixed charge, and the layer was put at the interface by hand. The potentials have no explicit long-range electrostatics. PET-MAD's energies favour large dipoles more than r²SCAN's do, so it probably exaggerates differences between layers. The slab's free faces can set its gap. The melt's height is fixed by an assumed volume for each oxide, which the added thickness mostly repeats.", "note": "This is one small glass. Its step scatters from glass to glass by 0.6 to 1.2 V, depending on the layer, so only the mean of many is a prediction. A state's shares are as the DFT code divides it among the atoms, and another division would give other shares.", "zero_of_the_shifts": "The blank only adds HfO₂ to HfO₂, which should shift nothing, yet its vacuum step lies 0.26 ± 0.05 V from that of the stack with no layer, for an unknown cause. So the zero of these shifts is unsure by about that much, and those from the blank were mostly more negative than the measured ones. This layer's mean shift is negative from the blank and positive from the stack with no layer, so the calculation doesn't show which way it moves a threshold.", "threshold_shift_of_all_cells_V": {"mean": -0.074, "standard_error": 0.081, "cells": 128, "mean_from_the_stack_with_no_layer": 0.19}, "r2SCAN": {"vacuum_step_hafnia_less_silica_eV": -1.54, "slab_gap_eV": 4.166, "highest_filled_state_shares": {"O": 0.95, "Si": 0.0, "Hf": 0.03, "Al": 0.01, "Y": 0.0}, "lowest_empty_state_shares": {"O": 0.4, "Si": 0.0, "Hf": 0.6, "Al": 0.0, "Y": 0.0}, "threshold_shift_V": -0.004, "largest_force_left_eV_per_angstrom": 0.072, "dopants": {"Al": {"effective_coordination_number": 4.12, "oxygen_bond_angstrom": 1.797, "share_of_its_oxygens_on_Si": 0.27, "share_of_its_oxygens_on_Hf": 0.68}, "Y": {"effective_coordination_number": 5.18, "oxygen_bond_angstrom": 2.266, "share_of_its_oxygens_on_Si": 0.42, "share_of_its_oxygens_on_Hf": 0.67}}, "Si_O_Si_bridges": 43, "oxygens_on_one_Si": 10, "O_O_bonds": 0}, "structure_from_the_learned_potentials": {"cell_angstrom": [10.5, 10.5, 29.0], "elements": "O Si Si Si O O O Si O O O O O O O Si O O Si Si O O Si O O Si O O Si O Si O Si O Si O O O Si O O O O O Si Si O O O Si O O O O Si O O Si O O O O O Si O Si O Si Si Si O O O O O Hf O Hf O O Hf Hf Hf Hf Hf O O O Hf O O O O Hf O Hf O O O O O O O O O O O O O Hf O Hf Hf O Hf Hf O O O O Hf Hf O O O Hf O O Hf O Hf Hf Hf O O O Hf O O O O Hf O O O Al O Y O Al O O Al Al Al Y O O O O O Al O O", "tags": "11101010011010101100010010001110100001111110111101101010100001010011101011112111111121212122222122121222122212212221111121112221112222112212212111111111111111111111", "positions_angstrom": [[8.536, 9.378, 13.747], [6.792, 9.804, 10.558], [1.391, 8.671, 11.989], [6.634, 8.382, 7.646], [8.797, 1.141, 12.275], [3.826, 2.789, 8.961], [8.195, 9.298, 11.202], [9.465, 2.589, 8.413], [0.504, 2.255, 7.95], [2.573, 0.563, 15.793], [0.994, 7.74, 10.706], [0.215, 10.23, 7.907], [5.526, 9.471, 11.568], [9.564, 5.928, 6.226], [6.94, 0.941, 10.448], [0.152, 10.073, 6.272], [1.036, 3.0, 11.115], [7.835, 3.499, 11.083], [8.408, 1.641, 5.977], [4.251, 2.934, 7.421], [5.741, 6.997, 7.648], [4.089, 9.316, 14.054], [5.97, 5.375, 7.568], [7.142, 5.053, 6.505], [6.436, 5.782, 11.395], [5.689, 0.572, 6.239], [8.088, 7.968, 7.102], [10.138, 7.206, 8.537], [1.787, 1.57, 11.447], [1.153, 5.27, 12.378], [6.583, 4.398, 10.576], [8.391, 1.663, 7.612], [3.972, 3.078, 10.522], [6.766, 9.087, 9.088], [2.854, 0.858, 6.284], [1.548, 0.157, 5.612], [4.211, 0.313, 5.569], [1.305, 0.706, 10.142], [0.074, 6.625, 9.998], [4.839, 5.038, 13.365], [5.446, 3.352, 10.994], [6.807, 8.151, 17.958], [3.18, 4.464, 10.93], [4.683, 4.481, 7.122], [9.969, 5.428, 12.699], [4.246, 8.964, 12.467], [4.417, 7.288, 12.487], [9.353, 2.009, 9.89], [3.076, 2.492, 6.359], [4.694, 3.882, 14.569], [0.994, 5.3, 9.71], [6.43, 4.784, 9.004], [9.534, 6.007, 11.183], [9.149, 4.119, 8.017], [5.715, 6.286, 12.748], [2.651, 0.53, 7.895], [2.874, 9.337, 11.66], [9.586, 7.378, 7.003], [9.504, 0.503, 5.578], [8.792, 3.213, 5.578], [6.974, 1.133, 5.388], [3.388, 1.802, 11.269], [6.045, 9.573, 6.733], [8.169, 1.898, 10.977], [5.433, 1.809, 7.275], [8.686, 4.574, 6.523], [0.138, 9.685, 12.151], [9.077, 10.017, 12.394], [1.574, 4.486, 10.966], [1.196, 0.878, 8.528], [8.436, 2.557, 16.503], [10.424, 8.464, 6.106], [5.057, 7.938, 19.905], [3.946, 2.573, 14.08], [1.521, 2.252, 20.019], [5.096, 6.935, 18.07], [10.206, 1.351, 21.797], [2.057, 4.481, 16.745], [5.353, 0.314, 18.977], [6.701, 3.23, 18.231], [1.909, 7.926, 17.899], [10.428, 3.167, 19.289], [7.9, 1.49, 18.134], [6.483, 9.383, 19.53], [6.706, 5.13, 23.185], [1.079, 4.903, 19.561], [4.957, 9.082, 23.55], [1.714, 10.02, 18.524], [4.957, 7.714, 22.079], [3.811, 8.36, 16.98], [3.201, 3.88, 21.599], [6.705, 6.598, 21.791], [10.209, 3.88, 21.602], [10.205, 5.129, 23.188], [3.203, 1.351, 21.794], [9.989, 3.144, 15.298], [4.953, 3.833, 23.55], [1.458, 9.079, 23.551], [1.564, 3.176, 15.195], [10.204, 6.599, 21.795], [4.649, 2.748, 20.052], [1.458, 3.832, 23.562], [1.455, 1.022, 23.612], [8.455, 1.025, 23.611], [9.012, 4.987, 15.915], [8.452, 6.277, 23.609], [6.712, 3.878, 21.602], [4.956, 1.023, 23.604], [8.484, 5.114, 19.307], [4.956, 2.464, 22.078], [6.713, 9.127, 21.596], [10.085, 9.722, 19.574], [1.455, 7.714, 22.076], [1.454, 6.276, 23.609], [8.456, 7.716, 22.077], [0.611, 0.1, 16.709], [9.648, 4.027, 13.422], [8.494, 2.653, 19.951], [6.156, 3.58, 15.113], [5.353, 5.255, 19.446], [10.206, 10.376, 23.182], [3.51, 4.411, 19.603], [0.297, 3.592, 17.324], [6.768, 6.985, 13.694], [3.207, 6.6, 21.795], [6.708, 10.379, 23.181], [10.208, 9.128, 21.595], [8.232, 10.47, 19.665], [7.23, 4.295, 16.565], [1.206, 5.876, 15.449], [1.455, 2.467, 22.086], [8.458, 2.468, 22.084], [3.205, 10.375, 23.181], [8.461, 3.834, 23.561], [8.678, 7.677, 15.82], [0.194, 6.697, 17.574], [3.204, 5.128, 23.186], [6.709, 1.35, 21.791], [6.093, 5.866, 16.824], [4.957, 6.276, 23.612], [8.459, 9.082, 23.552], [10.061, 6.316, 19.455], [3.205, 9.127, 21.594], [8.817, 7.925, 19.949], [3.108, 3.26, 18.022], [2.428, 1.795, 14.454], [1.065, 7.85, 19.815], [2.664, 6.099, 13.812], [3.067, 6.092, 18.125], [10.029, 6.438, 15.829], [10.318, 1.16, 15.324], [10.083, 1.169, 18.355], [8.149, 8.846, 17.006], [6.942, 4.197, 19.731], [8.272, 7.72, 14.101], [3.39, 1.174, 19.155], [1.621, 1.236, 12.999], [7.53, 10.46, 16.994], [1.48, 8.798, 16.083], [1.676, 7.861, 13.337], [3.682, 4.788, 15.508], [3.175, 9.371, 15.566], [9.642, 6.619, 13.761], [9.818, 9.179, 17.652]]}, "structure_after_r2SCAN": {"cell_angstrom": [10.5, 10.5, 29.0], "elements": "O Si Si Si O O O Si O O O O O O O Si O O Si Si O O Si O O Si O O Si O Si O Si O Si O O O Si O O O O O Si Si O O O Si O O O O Si O O Si O O O O O Si O Si O Si Si Si O O O O O Hf O Hf O O Hf Hf Hf Hf Hf O O O Hf O O O O Hf O Hf O O O O O O O O O O O O O Hf O Hf Hf O Hf Hf O O O O Hf Hf O O O Hf O O Hf O Hf Hf Hf O O O Hf O O O O Hf O O O Al O Y O Al O O Al Al Al Y O O O O O Al O O", "tags": "11101010011010101100010010001110100001111110111101101010100001010011101011112111111121212122222122121222122212212221111121112221112222112212212111111111111111111111", "positions_angstrom": [[8.536, 9.519, 13.71], [6.808, 9.905, 10.495], [1.397, 8.791, 11.902], [6.634, 8.382, 7.646], [8.778, 1.248, 12.264], [3.826, 2.789, 8.961], [8.197, 9.408, 11.169], [9.465, 2.589, 8.413], [0.504, 2.255, 7.95], [2.645, 0.8, 15.707], [1.02, 7.817, 10.649], [0.215, 10.23, 7.907], [5.522, 9.637, 11.477], [9.564, 5.928, 6.226], [6.963, 1.038, 10.366], [0.152, 10.073, 6.272], [1.058, 3.046, 11.088], [7.846, 3.585, 11.078], [8.408, 1.641, 5.977], [4.251, 2.934, 7.421], [5.741, 6.997, 7.648], [4.111, 9.521, 13.923], [5.97, 5.375, 7.568], [7.142, 5.053, 6.505], [6.465, 5.901, 11.302], [5.689, 0.572, 6.239], [8.088, 7.968, 7.102], [10.138, 7.206, 8.537], [1.807, 1.614, 11.417], [1.145, 5.359, 12.308], [6.589, 4.464, 10.574], [8.391, 1.663, 7.612], [3.99, 3.125, 10.514], [6.766, 9.087, 9.088], [2.854, 0.858, 6.284], [1.548, 0.157, 5.612], [4.211, 0.313, 5.569], [1.303, 0.739, 10.134], [0.11, 6.677, 9.971], [4.848, 5.21, 13.221], [5.45, 3.43, 11.019], [6.872, 8.361, 17.773], [3.19, 4.514, 10.902], [4.683, 4.481, 7.122], [9.967, 5.557, 12.609], [4.242, 9.13, 12.353], [4.44, 7.458, 12.357], [9.372, 2.066, 9.902], [3.076, 2.492, 6.359], [4.739, 4.051, 14.417], [1.017, 5.349, 9.677], [6.43, 4.784, 9.004], [9.525, 6.103, 11.105], [9.149, 4.119, 8.017], [5.728, 6.454, 12.623], [2.651, 0.53, 7.895], [2.864, 9.471, 11.544], [9.586, 7.378, 7.003], [9.504, 0.503, 5.578], [8.792, 3.213, 5.578], [6.974, 1.133, 5.388], [3.406, 1.845, 11.25], [6.045, 9.573, 6.733], [8.166, 1.987, 10.959], [5.433, 1.809, 7.275], [8.686, 4.574, 6.523], [0.13, 9.78, 12.089], [9.078, 10.135, 12.352], [1.585, 4.531, 10.929], [1.196, 0.878, 8.528], [8.452, 2.769, 16.341], [10.424, 8.464, 6.106], [5.097, 8.231, 19.697], [3.988, 2.741, 13.933], [1.585, 2.524, 19.806], [5.167, 7.168, 17.873], [10.26, 1.648, 21.577], [2.098, 4.699, 16.584], [5.474, 0.63, 18.775], [6.71, 3.498, 18.035], [1.972, 8.156, 17.735], [10.467, 3.399, 19.076], [7.872, 1.725, 17.961], [6.545, 9.638, 19.305], [6.76, 5.428, 22.966], [1.135, 5.137, 19.316], [5.011, 9.38, 23.33], [1.743, 10.273, 18.371], [5.012, 8.012, 21.86], [3.871, 8.604, 16.829], [3.256, 4.177, 21.38], [6.76, 6.895, 21.571], [10.263, 4.177, 21.383], [10.26, 5.426, 22.968], [3.258, 1.648, 21.574], [10.013, 3.317, 15.153], [5.007, 4.13, 23.33], [1.513, 9.376, 23.332], [1.595, 3.39, 15.01], [10.259, 6.896, 21.575], [4.709, 3.021, 19.841], [1.512, 4.129, 23.342], [1.509, 1.319, 23.392], [8.51, 1.322, 23.391], [9.07, 5.19, 15.772], [8.506, 6.574, 23.389], [6.767, 4.175, 21.382], [5.011, 1.32, 23.384], [8.537, 5.376, 19.08], [5.01, 2.761, 21.859], [6.767, 9.424, 21.377], [10.133, 10.001, 19.367], [1.509, 8.011, 21.857], [1.509, 6.573, 23.39], [8.511, 8.013, 21.858], [0.662, 0.334, 16.553], [9.6, 4.166, 13.302], [8.515, 2.932, 19.739], [6.218, 3.773, 14.925], [5.415, 5.528, 19.248], [10.26, 10.673, 22.963], [3.563, 4.662, 19.389], [0.345, 3.788, 17.128], [6.779, 7.137, 13.582], [3.262, 6.897, 21.575], [6.762, 10.676, 22.962], [10.262, 9.425, 21.376], [8.282, 10.737, 19.49], [7.267, 4.536, 16.376], [1.255, 6.082, 15.299], [1.509, 2.764, 21.866], [8.512, 2.765, 21.864], [3.259, 10.672, 22.962], [8.515, 4.131, 23.341], [8.716, 7.835, 15.705], [0.254, 6.952, 17.401], [3.259, 5.425, 22.966], [6.764, 1.647, 21.572], [6.124, 6.106, 16.586], [5.012, 6.573, 23.392], [8.513, 9.379, 23.333], [10.111, 6.57, 19.269], [3.259, 9.424, 21.375], [8.875, 8.188, 19.742], [3.164, 3.48, 17.828], [2.472, 1.989, 14.346], [1.134, 8.086, 19.632], [2.707, 6.229, 13.662], [3.13, 6.319, 17.927], [10.084, 6.638, 15.687], [10.348, 1.345, 15.159], [10.117, 1.414, 18.18], [8.2, 9.073, 16.816], [6.995, 4.462, 19.521], [8.284, 7.851, 14.002], [3.46, 1.434, 18.933], [1.65, 1.293, 12.969], [7.543, 10.671, 16.84], [1.541, 9.034, 15.93], [1.718, 7.99, 13.24], [3.732, 4.945, 15.367], [3.224, 9.602, 15.434], [9.668, 6.777, 13.642], [9.855, 9.43, 17.453]]}, "run_times": ["melt and quench of 2 cells with the learned potential PET-MAD, 64 runs (164 atoms): 2,008 to 5,995 s each on 4 vCPUs (AMD EPYC, Intel Xeon).", "r²SCAN relaxation, 128 runs (164 atoms): 88 to 833 s each on 16 vCPUs (AMD EPYC, Intel Xeon).", "HSE06 single point, 4 runs (164 atoms): 411 to 614 s each on 16 vCPUs (AMD EPYC)."]}